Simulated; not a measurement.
{"formula": "Ti2TaZn6", "space_group": "P6/mmm", "property": "orbital make-up of the electronic states", "method": {"name": "r²SCAN, with Löwdin's projections of the states", "program": "our DFT code", "known_error": "In our tests on 61 crystals, our DFT code and VASP agreed within 0.05 eV on a centre and 1 point on a share nine times in ten, but another choice of orbitals often changes a share by 10 to 60% of itself, and typically moves a centre by 0.1 eV, or by 0.3 for an early metal's d and 0.7 for a metal's p."}, "notes": ["Our DFT code projects the states on free atoms' orbitals, made orthogonal by Löwdin's method, and our own script averages over energy, so counts and shares are approximate.", "A shell's centre is the mean energy of the middle 80% of its filled states, over all its element's atoms, and its marks are the means around their 10% and 90% points. Its count includes its share of the bonds, so a formally empty shell has one too.", "In our tests against measurement (in arXiv:1505.05245 and arXiv:2007.11150), r²SCAN put the d states of Zn and Cd 1.6 to 3.2 eV too high.", "Energies are from the Fermi level, and states are counted down to −17 eV. A shell may have gaps between its marks, so its centre is a mean and needn't be a level. Weight in a distant band can pull a mark far out, and the centre too.", "Densities of states are of both spins, and are converged to about 5%, except beside narrow peaks and in dips. Those at the Fermi level are averaged over about 0.1 eV, so beside a steep edge they take in its tail.", "The rest of the states lies in shells that aren't named, such as most elements' outer s, or in no orbital, as between the atoms. Most metals' empty p shells aren't projected on, so their neighbours' counts and shares take in part of that weight.", "These states are calculated without spin–orbit coupling, which would split Ta 5d."], "caution": "The crystal's structure or ground state is in some doubt; see the notes after the results.", "structure": {"cell": {"a": 7.299, "c": 2.919}, "sites": [["Ti", "2c", "1/3", "2/3", 0], ["Ta", "1a", 0, 0, 0], ["Zn", "6k", 0.3339, 0, 0.5]], "relaxed_in": "r²SCAN", "starting_structure": "a calculated one from the Alexandria database"}, "values": {"filled_shells": {"Ti 3d": {"electrons_per_atom": 3.2, "centre_eV": -1.44, "lower_mark_eV": -4.8, "upper_mark_eV": -0.2}, "Ta 5d": {"electrons_per_atom": 4.7, "centre_eV": -2.11, "lower_mark_eV": -6.0, "upper_mark_eV": -0.4}, "Zn 3d": {"electrons_per_atom": 9.9, "centre_eV": -7.43, "lower_mark_eV": -8.0, "upper_mark_eV": -6.8}}, "states_at_the_fermi_level_per_eV_per_atom": 0.55, "mean_states_per_eV_per_atom_in_ranges_from_the_fermi_level": {"−1.5 to 0 eV": 0.66, "−0.3 to 0 eV": 0.53, "0 to 0.3 eV": 0.55, "0 to 1.5 eV": 0.69}, "shares_at_the_fermi_level_percent": {"Ti 3d": 62, "Ta 5d": 17, "Zn 3d": 2, "the rest": 19}, "states_at_the_fermi_level_per_eV_per_atom_of_its_element": {"Ti 3d": 1.52, "Ta 5d": 0.84, "Zn 3d": 0.02}}, "ground_state": {"method": "r²SCAN", "program": "our DFT code", "energy_above_hull_meV_per_atom": 87, "magnetic_order": "antiferromagnetic", "kind_of_order_is_decided_in_this_method": false}, "notes_on_the_results": {"notes": ["Within 1.5 eV of the Fermi level the density of states, per eV and atom and averaged over about 0.1 eV, is highest (1.07) at +1.15 eV. Within 1.5 eV of the Fermi level it is lowest (0.37) at +0.50 eV.", "The remaining notes are on the crystal's structure and ground state.", "The magnetic order is undecided, since the lowest states are too close to rank with confidence. DFT often gives a metal weak moments that the real one lacks, so this one's may not be real."]}, "run_times": {"this_property": ["Our DFT code, r²SCAN single point with density of states (18 atoms, 180 k-points, 1,188-point k-mesh for the density of states, spin-polarised): 69 s on 16 vCPUs (AMD EPYC)."]}}